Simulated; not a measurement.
{"formula": "CuAuTe4", "space_group": "P2/c", "property": "electric field gradients and quadrupole couplings", "method": {"name": "r²SCAN+rVV10", "program": "dft", "known_error": "These runs use's own PAW data, which differ from the ground state's."}, "notes": ["The gradients are for atoms at rest. Vzz is the tensor's principal value of largest size. A coupling is the size of eQVzz/h, for the isotope's tabulated quadrupole moment Q (Stone, IAEA, INDC(NDS)-0833, 2021). A site's number counts its element's sites in the structure's order.", "Spin–orbit coupling is left out, which can move the gradients at and beside Au and Te. In our tests it moved some heavy elements' by next to nothing, and Bi's in Bi₂Se₃ by over half.", "The remaining notes are on the crystal's structure and ground state.", "r²SCAN+rVV10 puts Cu's and Ag's filled d levels too high, so such a compound's gap is typically 0.6 to 1.1 eV too narrow, and can close."], "caution": "Some of these results are doubtful; see the notes after them.", "values": {"sites": {"Cu": {"Vzz_1e21_V_per_m2": -1.05, "asymmetry": 0.75, "isotope": "63Cu", "quadrupole_coupling_size_MHz": 5.58, "highest_NQR_line_MHz": 3.04}, "Au": {"Vzz_1e21_V_per_m2": 21.1, "asymmetry": 0.28, "Vzz_axis": "at 89° to its shortest bond (to Te)", "isotope": "197Au", "quadrupole_coupling_size_MHz": 279, "highest_NQR_line_MHz": 141}, "Te1": {"Vzz_1e21_V_per_m2": 45.9, "asymmetry": 0.99}, "Te2": {"Vzz_1e21_V_per_m2": -48.6, "asymmetry": 0.65}}}, "structure": {"cell": {"a": 8.751, "b": 4.465, "c": 10.121, "beta": 125.91}, "sites": [["Cu", "2e", 0, 0.053, 0.25], ["Au", "2b", 0.5, 0.5, 0], ["Te", "4g", 0.1883, 0.4422, 0.4903], ["Te", "4g", 0.2937, 0.0808, 0.762]], "relaxed_in": "r²SCAN+rVV10", "starting_structure": "a calculated one, made by putting other elements into a structure from the Materials Project or the Crystallography Open Database and relaxing it with the learned potential PET-OMat"}, "ground_state": {"method": "r²SCAN+rVV10", "program": "dft", "energy_above_hull_meV_per_atom": 0, "magnetic_order": "none"}, "notes_on_the_results": {"notes": ["By Löwdin's projections in the DFT code, Au's d orbitals hold 9.59 electrons, and dxy + dx²−y² − (dxz + dyz)/2 − dz² is −0.23, with z along the axis of Vzz. These counts move charge from anions to cations, so they compare only between sites with like neighbours, and to about 0.03 electron. A positive imbalance makes Vzz more positive, but uneven p orbitals, which aren't counted, often outweigh it.", "The gradient at Au is less sure than the known error says. Those of linear gold(I) were 11 to 38% too small, and those of square-planar gold(III) up to 1.9 mm/s off, most of all where the measured one is near zero.", "At Cu, Te1 and Te2, a coarser mesh of k-points may change the gradient by up to a quarter, or by 0.04 × 10²¹ V/m² where it is small.", "Where the asymmetry is near 1, Vzz's sign and axis say little."]}, "run_times": {"this_property": ["r²SCAN+rVV10 single point with electric field gradients (12 atoms, 616 k-points): 31 s on 16 vCPUs (Intel Xeon).", "r²SCAN+rVV10 single point with electric field gradients on a coarser k-mesh as a check (12 atoms, 288 k-points): 2.0 min on 4 vCPUs (Intel Xeon).", "r²SCAN+rVV10 single point (12 atoms, 288 k-points): 31 s on 16 vCPUs (AMD EPYC).", "Together these used 24 vCPU-minutes."]}}